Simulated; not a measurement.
{"property": "formation energy and charge levels of a defect in a 2D semiconductor or insulator", "host": "monolayer PdS₂ (pentagonal)", "formula": "PdS2", "defect": "an adatom of S", "symbol": "S_ad", "series": ["Adatoms on monolayer PdS₂, with what is put in changing", "Monolayers with S as an adatom, with the host changing"], "method": "Plane-wave PAW DFT in our DFT code, on a free-standing monolayer that repeats only in its plane, with no symmetry and no vibrations. r²SCAN+rVV10 made 101 rough relaxations in a cell of 48 sites at one k-point, from different sites, remade bonds, random moves and net spins, and from the lowest neutral shapes among 120 relaxations in the learned potential PET-MAD and in another. r²SCAN+rVV10 relaxed the lowest few at each charge in the main cell of 72 sites at Γ, and HSE06, which has no dispersion here, relaxed the lowest few of those, and each charge's shape at the next. r²SCAN+rVV10 also tried HSE06's lowest. rev-vdW-DF2 relaxed only r²SCAN+rVV10's lowest, or failing that HSE06's. Each of these three functionals has its own lattice, which is held. Forces were brought under 0.025 eV/Å. The charges from −2 to +2 were tried. The screened hybrid is a single point on HSE06's structure. It is r²SCAN with a share of exact exchange that follows the sheet's calculated screening, from 7% at short range to 100% at long range. Spin–orbit coupling is only in the values that name it, which are single points with any moment along the normal. Each listed charge's lowest state in the main cell was tested by our DFT code's search for lower electronic states. A charged cell is corrected to a lone defect by our own form of the dielectric-slab correction (after Komsa and others, Phys. Rev. X 4, 031044), with r²SCAN+rVV10's static polarisabilities and the far atoms' potentials.", "lab_check_and_known_error": "This kind missed its lab check for levels, sites and ionisation energies, and passed it for the type of doping. The levels were measured by tunnelling in Mo and W dichalcogenides on substrates, while these sheets are free, and are themselves uncertain by 0.1 to 0.35 eV. With spin–orbit shifts added, HSE06's one-electron levels missed 21 measured depths by 0.30 eV on average (14% of the gap, against a mark of 10%), mostly by being shallower, and ordered 87% of clearly different pairs rightly. Its charge transition levels missed 12 by 0.29 eV (15%), the screened hybrid's by 0.27 (14%), and both ordered only 55% rightly. HSE06 had the measured type of doping in 24 of 26 cases, and the site, shape or spin in 10 of 14, some of them measured on thicker crystals, and two hosts' ionisation energies missed by 3% on average. Before doubtful measurements were set aside those were 25 of 29, 10 of 15 and, for three hosts, 6%. No formation energy was checked against a measurement. In r²SCAN+rVV10, and mostly in Mo and W dichalcogenides, a cell about twice as large moved formation energies and levels by 0.02 eV on average (under 1% of the mean energy or gap), though a shallow carrier's can move by 0.2. In that functional VASP repeated 49 formation energies to 0.02 eV on average (0.7% of their mean size), and 99 levels to under 0.01 eV (0.3% of the gap). In 59 cases from across this kind, a search with three times the starts found an HSE06 state that was over 0.1 eV lower (4% of a typical gap) at 10 of 195 charges, by up to 0.85 eV, though at none in a Mo or W dichalcogenide.", "definitions": "A defect counts as named while its guests stay near their sites and no other atom leaves its own by most of a bond. Other defects of the same atoms, such as swaps, weren't searched in full. Charge transition levels are thermodynamic, between the lowest shapes and spins found at each charge, and include the weakly screened energy of charging a sheet in vacuum. Of the band gaps, only the screened hybrid's and G₀W₀'s have that energy too, so a level just beyond another method's edge (a negative depth) can be inside a free sheet's gap. The screened hybrid's depths can be a few tenths of an eV too large, as its gap is mostly wider than G₀W₀'s and lacks spin–orbit coupling. A substrate or a dielectric would narrow the gap, and make donors and acceptors shallower. A carrier spreads over the cell if its mean weight on the outer half of the atoms is over 60% of that on all. A charge that is only such a carrier isn't counted, and a method that doesn't hold a charge has no value for its levels. A defect that is positive at mid-gap acts as a donor, and one that is negative as an acceptor, while a neutral one may still be a deep trap. There two charges are given where a level lies within 0.1 eV, and a neutral defect's spread carrier counts as given up. The screening length is 2π times the in-plane polarisability. One-electron levels are Kohn–Sham eigenvalues above that method's valence band, aligned by the far atoms with no charge correction. They're among the ten bands on either side of the last filled one, less those that spread over the cell. Without spin or spin–orbit coupling each holds two electrons. HSE06's solid reservoirs have r²SCAN+rVV10's cells, which are scaled to its own minimum unless they hold layers, chains or molecules. In a limit that is rich in one of the host's elements, the monolayer sets the other's, and no further compound is considered. A method in which the monolayer is unstable against its elements has no such limits. Heights count from the bent sheet, and nearest atoms are in Å from the defect's middle, with z along the normal. Moments are Hirshfeld's. A small v is a vacancy.", "notes": ["HSE06 suits metals poorly, so its formation energies that rest on metallic Pd are less sure, though the levels don't rest on that. In HSE06, r²SCAN+rVV10 and rev-vdW-DF2 that metal has a cohesion of about 3.0, 4.4 and 4.0 eV an atom.", "S_ad(0) is counted, in r²SCAN+rVV10 and the runs that start from it, with another shape. There: One S lies 1.88 Å beyond the sheet's outer plane of atoms, leaning from its nearest atom, with 1 S at 1.93 Å.", "S_ad(-1) bends or strains the whole cell, so its energy depends on the cell's size.", "At the charge +2, r²SCAN+rVV10 didn't hold a further hole at the defect.", "At the charge +1, r²SCAN+rVV10 didn't hold a further hole at the defect.", "At the charge -2, HSE06 didn't hold a further electron at the defect."], "host_values": {"lattice_constants_Å": {"HSE06": [5.427, 5.524], "r²SCAN+rVV10": [5.407, 5.526], "rev-vdW-DF2": [5.435, 5.551]}, "bonds_in_HSE06_Å": {"S–S": [2.08], "Pd–S": [2.31, 2.32]}, "band_gap_eV": {"HSE06": 2.19, "screened hybrid": 2.76, "r²SCAN+rVV10": 1.44, "rev-vdW-DF2": 1.3, "r²SCAN+rVV10 with spin–orbit coupling": 1.41, "G₀W₀ from r²SCAN, on HSE06's structure": 2.49}, "valence_band_from_the_vacuum_eV": {"HSE06": -6.2, "screened hybrid": -6.53, "r²SCAN+rVV10": -5.75, "rev-vdW-DF2": -5.78, "r²SCAN+rVV10 with spin–orbit coupling": -5.75}, "static_screening_length_in_r²SCAN+rVV10_Å": 24.8, "formation_energy_eV_per_formula_unit": {"HSE06": -1.29, "r²SCAN+rVV10": -0.65, "rev-vdW-DF2": -0.58}}, "formation_energy_when_neutral_eV": {"caution": "Some of these results are doubtful; see the notes after them.", "from α-S": {"HSE06": 0.85, "r²SCAN+rVV10": 0.74, "rev-vdW-DF2": 0.74}, "S-rich": {"HSE06": 0.85, "r²SCAN+rVV10": 0.74, "rev-vdW-DF2": 0.74}, "Pd-rich": {"HSE06": 1.49, "r²SCAN+rVV10": 1.06, "rev-vdW-DF2": 1.03}, "notes_on_the_results": {"caution": ["At the charge 0, r²SCAN+rVV10 has another shape or spin than HSE06, and rev-vdW-DF2 starts from that."]}}, "energy_released_as_the_free_neutral_atom_joins_the_sheet_eV": {"HSE06": 1.98, "r²SCAN+rVV10": 2.33, "rev-vdW-DF2": 2.41}, "charge_with_the_Fermi_level_at_mid_gap": {"HSE06": "0", "screened hybrid": "0", "r²SCAN+rVV10": "0", "rev-vdW-DF2": "0"}, "charges_stable_within_the_gap": {"HSE06": [0], "screened hybrid": [0]}, "charge_transition_levels": [{"transition": "(0/-1)", "caution": "Some of these results are doubtful; see the notes after them.", "from_the_vacuum_eV": {"HSE06": -3.63, "screened hybrid": -3.76}, "above_the_valence_band_eV": {"HSE06": 2.57, "screened hybrid": 2.77}, "below_the_conduction_band_eV": {"HSE06": -0.39, "screened hybrid": -0.01}, "notes_on_the_results": {"caution": ["At the charge 0, r²SCAN+rVV10 has another shape or spin than HSE06, and rev-vdW-DF2 starts from that."]}}], "agreement_of_the_methods": "HSE06, r²SCAN+rVV10 and rev-vdW-DF2 agree on the sign of the formation energy from the elements, and span 0.11 eV, or 13% of the largest. HSE06, screened hybrid, r²SCAN+rVV10 and rev-vdW-DF2 agree on its charge at mid-gap. From the vacuum, the 2 functionals' (0/-1) levels span 0.13 eV, or 6% of HSE06's gap.", "states": [{"charge": 0, "method": "HSE06", "net_spin_μB": 0, "structure": "One S lies 0.63 Å outwards and 0.74 Å sideways from a site of S, with 2 S at 2.00 and 2.12 Å and 1 Pd at 2.31 Å. From it, that site's other neighbours are 1 Pd at 3.36 Å. One S lies 1.46 Å outwards and 1.06 Å sideways from a site of S, with 1 S at 2.00 Å and 1 Pd at 2.29 Å. The sheet bends by 0.5 Å across the cell.", "Bader_charges_e": ["S +0.02", "S -0.18"], "one_electron_levels_in_the_gap_eV": {"HSE06": [], "r²SCAN+rVV10 with spin–orbit coupling": []}, "nearest_atoms": ["S 0.85 -0.28 1.62", "S -0.85 0.28 2.49", "S 1.22 1.07 0.02", "Pd -2.24 0.66 0.71", "Pd 0.79 -2.26 0.43", "S -1.59 2.85 1.12", "Pd 3.47 0.54 0.20", "S -2.50 -1.52 -0.05", "S 2.85 -1.60 -0.44", "S -1.38 -2.85 1.12", "Pd 0.65 3.28 0.50"], "next_states_found": [{"higher_by_eV": {"HSE06": 0.0}, "net_spin_μB": 0, "structure": "One S lies 1.88 Å beyond the sheet's outer plane of atoms, leaning from its nearest atom, with 1 S at 1.94 Å."}]}, {"charge": -1, "method": "HSE06", "net_spin_μB": 1, "structure": "One S lies 0.71 Å outwards and 0.77 Å sideways from a site of S, with 2 S at 2.01 and 2.11 Å and 1 Pd at 2.38 Å. From it, that site's other neighbours are 1 Pd at 3.39 Å. One S lies 1.50 Å outwards and 1.05 Å sideways from a site of S, with 1 S at 2.01 Å and 1 Pd at 2.30 Å. The sheet bends by 0.6 Å across the cell.", "largest_moments_μB": ["Pd 0.38", "S 0.07", "Pd 0.06", "Pd 0.06", "S 0.05"], "Bader_charges_e": ["S -0.01", "S -0.23"], "one_electron_levels_in_the_gap_eV": {"HSE06": ["0.01: up, filled, 68% on S, 32% on Pd", "0.14: up, filled, 69% on S, 31% on Pd", "1.88: up, filled, 56% on S, 44% on Pd", "0.05: down, filled, 68% on S, 32% on Pd", "0.09: down, filled, 68% on S, 32% on Pd", "0.17: down, filled, 68% on S, 32% on Pd"]}, "charge_correction_eV": 0.72, "nearest_atoms": ["S 0.82 -0.25 1.74", "S -0.89 0.33 2.60", "S 1.13 1.06 0.12", "Pd 0.72 -2.27 0.49", "Pd -2.31 0.64 0.83", "S -1.66 2.83 1.20", "S -2.60 -1.55 0.10", "Pd 3.40 0.52 0.19", "S -1.48 -2.87 1.23", "S 2.78 -1.58 -0.54", "Pd 0.58 3.27 0.56"], "next_states_found": [{"higher_by_eV": {"HSE06": 0.0}, "net_spin_μB": 1, "structure": "One S lies 1.03 Å outwards and 0.82 Å sideways from a site of S, with 1 S at 2.02 Å and 2 Pd at 2.36 and 2.49 Å. From it, that site's other neighbours are 1 S at 3.04 Å. One S lies 1.29 Å outwards and 1.18 Å sideways from a site of S, with 2 S at 2.02 and 2.06 Å. The sheet bends by 0.7 Å across the cell."}, {"higher_by_eV": {"HSE06": 0.01}, "net_spin_μB": 1, "structure": "One S lies 1.95 Å beyond the sheet's outer plane of atoms, leaning from its nearest atom, with 1 S at 1.95 Å. The sheet bends by 0.2 Å across the cell."}]}], "lowest_neutral_shapes_of_the_search": [{"method": "r²SCAN+rVV10, roughly, in the small cell", "above_the_lowest_eV": 0.0, "net_spin_μB": 0, "structure": "One S lies 1.87 Å beyond the sheet's outer plane of atoms, leaning from its nearest atom, with 1 S at 1.93 Å."}, {"method": "r²SCAN+rVV10, roughly, in the small cell", "above_the_lowest_eV": 0.01, "net_spin_μB": 0, "structure": "One S lies 0.63 Å outwards and 0.72 Å sideways from a site of S, with 2 S at 2.00 and 2.15 Å and 1 Pd at 2.32 Å. From it, that site's other neighbours are 1 Pd at 3.35 Å. One S lies 1.47 Å outwards and 1.08 Å sideways from a site of S, with 1 S at 2.00 Å and 1 Pd at 2.30 Å. The sheet bends by 0.4 Å across the cell."}, {"method": "r²SCAN+rVV10, roughly, in the small cell", "above_the_lowest_eV": 0.14, "net_spin_μB": 0, "structure": "One S lies 0.90 Å outwards and 0.76 Å sideways from a site of S, with 1 S at 2.03 Å and 2 Pd at 2.37 and 2.39 Å. From it, that site's other neighbours are 1 S at 3.02 Å. One S lies 1.16 Å outwards and 1.26 Å sideways from a site of S, with 2 S at 2.03 and 2.08 Å. The sheet bends by 0.5 Å across the cell."}, {"method": "r²SCAN+rVV10, roughly, in the small cell", "above_the_lowest_eV": 0.19, "net_spin_μB": 0, "structure": "One S lies 0.73 Å outwards and 0.73 Å sideways from a site of S, with 2 S at 1.98 and 2.15 Å and 1 Pd at 2.33 Å. From it, that site's other neighbours are 1 Pd at 3.38 Å. One S lies 1.44 Å outwards and 1.13 Å sideways from a site of S, with 1 S at 1.98 Å and 1 Pd at 2.29 Å. The sheet bends by 0.5 Å across the cell."}], "run_times": ["r²SCAN+rVV10 single point in our DFT code (48 atoms): 17 s on 4 vCPUs (AMD EPYC).", "r²SCAN+rVV10 rough relaxations of the search, up to eight in turn, in our DFT code, 17 runs (49 atoms): 112 to 2,096 s each on 4 vCPUs (AMD EPYC, Intel Xeon).", "relaxations with a learned potential, and not DFT (49 atoms): 8 s on one shared H100.", "relaxations with the learned potential PET-MAD, and not DFT (49 atoms): 206 s on 16 vCPUs (AMD EPYC).", "r²SCAN+rVV10 single point in our DFT code, 3 runs (72 to 73 atoms): 18 to 41 s each on 16 vCPUs (AMD EPYC, Intel Xeon).", "r²SCAN+rVV10 relaxation in our DFT code, 14 runs (73 atoms): 28 to 251 s each on 16 vCPUs (AMD EPYC, Intel Xeon).", "HSE06 single point in our DFT code (72 atoms): 10 s on one H200.", "HSE06 relaxation in our DFT code, 5 runs (73 atoms): 89 to 675 s each on 16 vCPUs (AMD EPYC, Intel Xeon).", "HSE06 relaxation in our DFT code (73 atoms): 15 s on one H200.", "HSE06 search for a lower electronic state in our DFT code, 2 runs (73 atoms): 21 to 24 s each on one H200.", "HSE06 search for a lower electronic state in our DFT code, 2 runs (73 atoms): 509 to 897 s each on 32 vCPUs (Intel Xeon).", "r²SCAN+rVV10 search for a lower electronic state in our DFT code, 2 runs (73 atoms): 109 to 292 s each on 16 vCPUs (AMD EPYC, Intel Xeon).", "screened hybrid single point in our DFT code (72 atoms): 20 s on one H100.", "screened hybrid single point with a search for a lower electronic state in our DFT code, 2 runs (73 atoms): 25 to 55 s each on one H200.", "rev-vdW-DF2 single point in our DFT code (72 atoms): 16 s on 16 vCPUs (AMD EPYC).", "rev-vdW-DF2 relaxation with a search for a lower electronic state in our DFT code, 2 runs (73 atoms): 37 to 151 s each on 16 vCPUs (AMD EPYC, Intel Xeon).", "r²SCAN+rVV10 spin–orbit single point in our DFT code (72 atoms): 13 s on one H100.", "r²SCAN+rVV10 spin–orbit single point with a search for a lower electronic state in our DFT code (73 atoms): 11 s on one H200."]}